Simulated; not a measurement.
{"formula": "CsHoZnTe3", "space_group": "Cmcm", "property": "formation and cohesive energy", "units": {"formation energy": "eV per atom"}, "notes": ["The measured volume is a single paper's, mostly at room temperature, and other papers' can differ from it by 1 or 2%.", "These energies are for 0 K, without zero-point motion, and without spin–orbit coupling unless their method names it.", "The starting structure is a measured one from the Crystallography Open Database, with 12 atoms in the primitive cell.", "Our PAW files hold the 4f electrons of Ho in the core, as those of a trivalent ion, so its 4f moments and levels are left out unless a method treats that shell by name.", "A method without structure_from relaxed the crystal itself. Its time sums all of its runs on this crystal, with any search of magnetic orders. A method with structure_from starts from that ground state, whose runs its time leaves out, and so does one with relaxed_again_from, which then relaxes the crystal by its own method. Runs on elements and free atoms, which many crystals share, are mostly left out too. Machines differ, so like runs' times can differ severalfold. K-points are counted before symmetry."], "calculated": {"the local density approximation": [{"method": "LDA", "program": "our DFT code", "notes": ["Its PAW files were made for PBE, and in tests two programs' LDA formation energies typically differed by 0.01 eV per atom, and by 0.02 in oxides."], "values": {"formation energy": -1.086}, "volume_above_measured_percent": -6.7, "vCPU_hours": 0.12, "longest_run": "Our DFT code, LDA relaxation (12 atoms, 24 k-points, 7 steps): 35 s on 4 vCPUs (AMD EPYC)"}], "GGAs": [{"method": "AM05", "program": "VASP 6.6.1", "values": {"formation energy": -1.064}, "volume_above_measured_percent": 1.7}, {"method": "BLYP", "program": "our DFT code", "values": {"formation energy": -1.173}, "volume_above_measured_percent": 15.0, "vCPU_hours": 0.17, "longest_run": "Our DFT code, BLYP relaxation (12 atoms, 24 k-points, 9 steps): 53 s on 4 vCPUs (AMD EPYC)"}, {"method": "PBE", "program": "VASP 6.6.1", "values": {"formation energy": -1.102}, "volume_above_measured_percent": 5.9}, {"method": "PBE", "program": "our DFT code", "values": {"formation energy": -1.104}, "volume_above_measured_percent": 5.9, "vCPU_hours": 0.17, "longest_run": "Our DFT code, PBE relaxation (12 atoms, 24 k-points, 8 steps): 48 s on 4 vCPUs (AMD EPYC)"}, {"method": "PBEsol", "program": "our DFT code", "values": {"formation energy": -1.076}, "volume_above_measured_percent": -1.8, "vCPU_hours": 0.13, "longest_run": "Our DFT code, PBEsol relaxation (12 atoms, 24 k-points, 9 steps): 44 s on 4 vCPUs (AMD EPYC)"}, {"method": "PBEsol", "program": "VASP 6.6.1", "values": {"formation energy": -1.072}, "volume_above_measured_percent": -1.6}, {"method": "revPBE", "program": "our DFT code", "values": {"formation energy": -1.118}, "volume_above_measured_percent": 11.8, "vCPU_hours": 0.17, "longest_run": "Our DFT code, revPBE relaxation (12 atoms, 24 k-points, 9 steps): 48 s on 4 vCPUs (AMD EPYC)"}, {"method": "RPBE", "program": "our DFT code", "values": {"formation energy": -1.111}, "volume_above_measured_percent": 13.5, "vCPU_hours": 0.21, "longest_run": "Our DFT code, RPBE relaxation (12 atoms, 24 k-points, 9 steps): 58 s on 4 vCPUs (AMD EPYC)"}], "GGAs with dispersion forces": [{"method": "BEEF-vdW", "program": "VASP 6.6.1", "values": {"formation energy": -1.113}, "volume_above_measured_percent": 7.8}, {"method": "optB86b-vdW", "program": "VASP 6.6.1", "values": {"formation energy": -1.114}, "volume_above_measured_percent": -0.7}, {"method": "optB88-vdW", "program": "VASP 6.6.1", "values": {"formation energy": -1.148}, "volume_above_measured_percent": 1.2}, {"method": "PBE+D3", "program": "our DFT code", "values": {"formation energy": -1.071}, "volume_above_measured_percent": -1.4, "vCPU_hours": 0.16, "longest_run": "Our DFT code, PBE+D3 relaxation (12 atoms, 24 k-points, 12 steps): 67 s on 4 vCPUs (AMD EPYC)"}, {"method": "rev-vdW-DF2", "program": "VASP 6.6.1", "values": {"formation energy": -1.103}, "volume_above_measured_percent": -0.2}, {"method": "revPBE+D3", "program": "our DFT code", "values": {"formation energy": -1.038}, "volume_above_measured_percent": -2.2, "vCPU_hours": 0.15, "longest_run": "Our DFT code, revPBE+D3 relaxation (12 atoms, 24 k-points, 11 steps): 58 s on 4 vCPUs (AMD EPYC)"}, {"method": "rVV10", "program": "VASP 6.6.1", "values": {"formation energy": -1.079}, "volume_above_measured_percent": 2.7}, {"method": "vdW-DF-cx", "program": "VASP 6.6.1", "values": {"formation energy": -1.096}, "volume_above_measured_percent": -1.8}, {"method": "vdW-DF2", "program": "VASP 6.6.1", "values": {"formation energy": -1.146}, "volume_above_measured_percent": 11.6}, {"method": "vdW-DF3-opt2", "program": "VASP 6.6.1", "values": {"formation energy": -1.1}, "volume_above_measured_percent": -1.1}], "meta-GGAs": [{"method": "LAK", "program": "VASP 6.6.1", "values": {"formation energy": -1.23}, "volume_above_measured_percent": 7.3}, {"method": "MS2", "program": "VASP 6.6.1", "values": {"formation energy": -1.124}, "volume_above_measured_percent": 1.8}, {"method": "revTPSS", "program": "VASP 6.6.1", "notes": ["In our tests this functional took one or more elements, which it isn't run on, to energies that seem too low by over 0.1 eV per atom. A compound could do the same."], "values": {"formation energy": -1.118}, "volume_above_measured_percent": 2.2}, {"method": "r²SCAN", "program": "our DFT code", "values": {}, "volume_above_measured_percent": 3.5}, {"method": "r²SCAN", "program": "VASP 6.6.1", "values": {}, "volume_above_measured_percent": 3.6}, {"method": "r²SCAN+D3", "program": "our DFT code", "values": {"formation energy": -1.299}, "volume_above_measured_percent": 0.2, "vCPU_hours": 0.13, "longest_run": "Our DFT code, r²SCAN+D3 relaxation (12 atoms, 24 k-points, 6 steps): 21 s on 4 vCPUs (AMD EPYC)"}, {"method": "r²SCAN+D4", "program": "our DFT code", "values": {"formation energy": -1.298}, "volume_above_measured_percent": 1.5, "vCPU_hours": 0.15, "longest_run": "Our DFT code, r²SCAN+D4 relaxation (12 atoms, 24 k-points, 7 steps): 21 s on 4 vCPUs (AMD EPYC)"}, {"method": "r²SCAN+rVV10", "program": "our DFT code", "values": {}, "volume_above_measured_percent": -0.3}, {"method": "SCAN", "program": "VASP 6.6.1", "values": {"formation energy": -1.215}, "volume_above_measured_percent": 2.2}, {"method": "r²SCAN+rVV10, corrected for spin–orbit coupling", "program": "our DFT code", "structure_from": "r²SCAN+rVV10", "spin_orbit_shift_from": {}, "values": {}}, {"method": "r²SCAN, corrected for spin–orbit coupling", "program": "our DFT code", "structure_from": "r²SCAN", "spin_orbit_shift_from": {}, "values": {}}], "hybrid functionals": [{"method": "B3LYP", "program": "our DFT code", "values": {"formation energy": -1.335}, "volume_above_measured_percent": 11.6, "vCPU_hours": 2.9, "longest_run": "Our DFT code, B3LYP relaxation (12 atoms, 20 k-points, 8 steps): 8.5 min on 16 vCPUs (AMD EPYC)"}, {"method": "HSE06", "program": "our DFT code", "values": {"formation energy": -1.29}, "volume_above_measured_percent": 4.6, "vCPU_hours": 2.7, "longest_run": "Our DFT code, HSE06 relaxation (12 atoms, 20 k-points, 6 steps): 5.8 min on 16 vCPUs (AMD EPYC)"}, {"method": "HSE06+D3", "program": "our DFT code", "values": {"formation energy": -1.28}, "volume_above_measured_percent": -5.3, "vCPU_hours": 2.1, "longest_run": "Our DFT code, HSE06+D3 relaxation (12 atoms, 20 k-points, 6 steps): 6.0 min on 16 vCPUs (AMD EPYC)"}, {"method": "HSEsol", "program": "our DFT code", "values": {"formation energy": -1.28}, "volume_above_measured_percent": -0.7, "vCPU_hours": 6.1, "longest_run": "Our DFT code, HSEsol relaxation (12 atoms, 20 k-points, 7 steps): 21 min on 16 vCPUs (Intel Xeon)"}, {"method": "PBE0", "program": "our DFT code", "values": {}, "volume_above_measured_percent": 4.3, "vCPU_hours": 2.5, "longest_run": "Our DFT code, PBE0 relaxation (12 atoms, 20 k-points, 6 steps): 6.7 min on 16 vCPUs (AMD EPYC)"}, {"method": "r²SCAN0", "program": "our DFT code", "values": {"formation energy": -1.43}, "volume_above_measured_percent": 3.1, "vCPU_hours": 2.5, "longest_run": "Our DFT code, r²SCAN0 relaxation (12 atoms, 20 k-points, 6 steps): 6.4 min on 16 vCPUs (AMD EPYC)"}, {"method": "r²SCANh", "program": "our DFT code", "values": {"formation energy": -1.362}, "volume_above_measured_percent": 3.4, "vCPU_hours": 1.5, "longest_run": "Our DFT code, r²SCANh relaxation (12 atoms, 20 k-points, 4 steps): 3.4 min on 16 vCPUs (AMD EPYC)"}, {"method": "HSE06, corrected for spin–orbit coupling", "program": "our DFT code", "structure_from": "HSE06", "spin_orbit_shift_from": {"formation energy": "r²SCAN+SOC in VASP"}, "values": {"formation energy": -1.277}}]}, "without_a_value": [{"methods": ["HSE06 in VASP"], "why": "Our set-up doesn't run it."}, {"methods": ["r²SCAN in ABINIT"], "why": "Our set-up doesn't run it."}, {"methods": ["r²SCAN-L in VASP"], "why": "Our set-up doesn't run it."}, {"methods": ["OFR2 in VASP"], "why": "Our set-up doesn't run it."}], "notes_on_the_results": {"notes_on_several_methods": [{"methods": ["r²SCAN", "r²SCAN+rVV10", "r²SCAN+rVV10, corrected for spin–orbit coupling", "r²SCAN, corrected for spin–orbit coupling"]}]}}